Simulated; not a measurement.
{"formula": "Sc4Au2O", "space_group": "I4/mmm", "property": "magnetic moments under pressure", "method": {"name": "r²SCAN, from cells of slightly less and more volume with the shape and atoms relaxed, at 0 K", "program": "dft", "known_error": "In our tests of r²SCAN on three strongly magnetic metals, the net moment's fall with pressure was within 12% of the measured one in two of them, but three times too small in YFe₂, and in 29 crystals whose d ln m/d ln V was 1 or more, another meta-GGA found no magnetic order in half, and typically differed by a factor of two in the rest."}, "notes": ["The values leave out spin–orbit coupling."], "caution": "The crystal's structure or ground state is in some doubt; see the notes after the results.", "values": {"log_moment_slope_with_log_volume": null, "hydrostatic_bulk_modulus_GPa": 110}, "structure": {"cell": {"a": 4.315, "c": 13.904}, "sites": [["Sc", "4c", 0, 0.5, 0], ["Sc", "4e", 0, 0, 0.1779], ["Au", "4e", 0, 0, 0.3686], ["O", "2a", 0, 0, 0]], "relaxed_in": "r²SCAN", "starting_structure": "a calculated one from the Alexandria database"}, "ground_state": {"method": "r²SCAN", "program": "dft", "energy_above_hull_meV_per_atom": 90, "magnetic_order": "ferromagnetic", "kind_of_order_is_decided_in_this_method": false}, "notes_on_the_results": {"notes": ["With 2% less and more volume (steps of 0.02 in ln V), and the shape and atoms relaxed, in the same magnetic order, the pressure changes by +2.29 and −2.09 GPa, which is a bulk modulus of 110 GPa. Each 1% of volume changes a by 0.33% and c by 0.35%.", "The remaining notes are on the crystal's structure and ground state.", "The magnetic order is undecided, since a rougher run with opposed spins, which are slight within the atomic spheres, ended near or below parallel spins and wasn't followed up. DFT often gives a metal weak moments that the real one lacks, so this one's may not be real.", "The moments vanish in a run with spin–orbit coupling, so the magnetic order that is given may exist only without it.", "The run with spin–orbit coupling was repeated from larger moments and by direct minimisation, which found no state that keeps the moments. No other order of spins was started. The first runs, with the coupling and without it, were on the DFT code, and the repeats on 0.2.0."]}, "run_times": {"this_property": ["r²SCAN relaxation in a fixed cell, 7 runs (7 atoms, 800 k-points, spin-polarised): from 8 s (2 steps) to 58 s (4 steps) on 16 vCPUs, summing to 2.8 min."]}}